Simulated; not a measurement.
{"formula": "PtP2S6", "space_group": "C2", "property": "piezoelectric response", "method": {"name": "r²SCAN+rVV10, from the Berry phases and stresses of strained cells, the Born charges and the vibrations at Γ, at 0 K, with the response to a field in r²SCAN", "program": "dft", "known_error": "In our tests of r²SCAN on three crystals like wurtzite, d₃₃ was 2 to 20% from the measured one, and a soft crystal's coefficients, or those whose electrons' and atoms' parts largely cancel, can be much further off."}, "notes": ["The coefficients are the independent ones of one domain, in Voigt's notation, with x along a and y in the plane of a and b. e is for a held strain, and d for a free crystal. Both change sign in the inverted crystal.", "The values leave out spin–orbit coupling.", "The remaining notes are on the crystal's structure and ground state.", "The gap in r²SCAN+rVV10 is typically 20 to 30% too narrow, by our tests."], "structure": {"cell": {"a": 5.784, "b": 10.016, "c": 6.705, "beta": 106.22}, "sites": [["Pt", "2a", 0, 0, 0], ["P", "4c", 0.0548, 0.6667, 0.1679], ["S", "4c", 0.2378, 0.8411, 0.2447], ["S", "4c", 0.2372, 0.1596, 0.2427], ["S", "4c", 0.2398, -0.0002, 0.7568]], "relaxed_in": "r²SCAN+rVV10", "starting_structure": "a calculated one from the Alexandria database"}, "values": {"largest_longitudinal_e_C_per_m2": 0.2, "largest_longitudinal_d_pC_per_N": 2.5, "largest_shear_d_pC_per_N": 4.9, "size_of_hydrostatic_d_pC_per_N": 0.4, "largest_longitudinal_g_mV_m_per_N": 25.0, "largest_thickness_coupling_k2_percent": 0.3, "largest_shear_thickness_coupling_k2_percent": 0.9, "largest_clamped_film_e31f_C_per_m2": 0.25, "largest_harvesting_figure_GPa": 0.63, "e_C_per_m2": {"e14": -0.01, "e16": -0.2, "e21": -0.19, "e22": 0.2, "e23": 0.01, "e25": -0.02, "e34": 0.01, "e36": 0.0}, "d_pC_per_N": {"d14": -1.8, "d16": -4.7, "d21": -2.3, "d22": 2.3, "d23": 0.4, "d25": -2.0, "d34": 1.2, "d36": 0.1}, "elastic_constants_GPa": {"C11": 116, "C12": 31.1, "C13": 5.7, "C22": 117, "C23": 6.0, "C33": 34.7, "C44": 5.6, "C55": 8.4, "C66": 41.9, "C15": -0.4, "C25": -0.7, "C35": 0.2, "C46": -0.8}}, "ground_state": {"method": "r²SCAN+rVV10", "program": "dft", "energy_above_hull_meV_per_atom": 8, "magnetic_order": "none"}, "notes_on_the_results": {"notes": ["The longitudinal e is largest in size along b, at +0.20 C/m². Of that, −0.19 comes from the electrons with the atoms held, and +0.39 from the atoms' shifts, to which the vibration at 558 cm⁻¹ (60% P and 40% S, by kinetic energy) gives +0.23.", "A plate's most nearly longitudinal thickness vibration has a coupling k² of up to 0.3%, with the plate's normal along b. Along it, the static permittivity with the cell held is 11.6, and the stiffness against stretching is 117 GPa. A shear thickness vibration's k² is up to 0.9%, with the normal along (x, y, z) = (1.00, 0.00, 0.07). Its motion is along (x, y, z) = (0.00, 1.00, 0.00), with an e of 0.20 C/m² in size and a stiffness at zero field of 41.6 GPa. The static permittivity along that normal is 11.4.", "In a film that its substrate holds in the plane, the transverse coefficient e₃₁,f, which is the charge on its faces for a stretch in the plane, is up to 0.25 C/m² in size, with the film's normal along (x, y, z) = (0.87, 0.50, 0.00). With that normal, e₃₁,f is +0.25 C/m² for a stretch along (x, y, z) = (−0.50, 0.87, −0.01), against +0.02 for one across that. Of the +0.25, −0.24 comes from the electrons with the atoms held, and +0.49 from the atoms' shifts. The harvesting figure e₃₁,f²/ε is up to 0.63 GPa, with the normal along (x, y, z) = (0.87, 0.50, 0.00), where the film's relative permittivity is 11.5.", "In size, the largest longitudinal d is 2.5 pC/N, along (x, y, z) = (0.85, 0.50, 0.18). The largest voltage coefficient g of a plate with electrodes on its faces, which is d over the free crystal's permittivity, both along its normal, is 25.0 mV m/N, along (x, y, z) = (0.83, 0.50, 0.25). The largest shear coefficient of any cut is 4.9 pC/N in size, with the field along (x, y, z) = (0.51, 0.86, 0.00), and the shear in a plane that contains the field. The hydrostatic coefficient, which is the polarisation that an equal pressure on all sides gives, is 0.4 pC/N in size. For a field along the polar axis, in whichever sense gives the larger result, the least of the three principal strain coefficients is −2.3 pC/N."]}, "run_times": {"this_property": ["r²SCAN+rVV10 finite-difference Γ-point phonons with their ground state (9 atoms, 108 k-points): 83 s on 16 vCPUs (AMD EPYC).", "r²SCAN DFPT permittivity and Born charges with their ground state (9 atoms, 108 k-points, further k-points of its own for the field's response): 27 s on 16 vCPUs (AMD EPYC).", "r²SCAN+rVV10 single point with Berry-phase polarisation, 5 runs (9 atoms, 180 k-points): 15 to 20 s each on 4 vCPUs (AMD EPYC), summing to 86 s.", "r²SCAN+rVV10 single point with Berry-phase polarisation, 4 runs (9 atoms, 180 k-points): 9 to 10 s each on 16 vCPUs (AMD EPYC), summing to 39 s.", "Together these used 45 vCPU-minutes."]}}